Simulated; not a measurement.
{"formula": "Ba6RhP2Br3", "space_group": "C2/m", "property": "refractive index and optical absorption", "method": {"name": "r²SCAN+rVV10 by independent particles, moved to HSE06's gap, without excitons, local fields, phonons or spin–orbit coupling", "program": "dft", "known_error": "In our tests on 54 crystals with direct gaps over 1.2 eV, it missed the refractive index measured below the gap by 3% on average, while Abbe numbers were about a quarter too high, and absorption near the edge was often only half the measured."}, "notes": ["The onsets share the error of HSE06's gap. In our tests on 13 compounds of Ru, Rh or Os without moments, to which it gave under 2.3 eV, HSE06's gap was always wider than the measured one, by 0.35 eV on average.", "Coordinates of k are in the reciprocal axes of the conventional cell.", "The remaining notes are on the crystal's structure and ground state.", "In our tests on compounds of Rh, Ir, Pd, Pt or Au with oxygen or a halogen, the gap in r²SCAN+rVV10 was typically 30 to 50% narrower than HSE06's, which may itself be too wide."], "caution": "Some of these results are doubtful; see the notes after them.", "structure": {"cell": {"a": 7.972, "b": 13.808, "c": 8.254, "beta": 108.79}, "sites": [["Ba", "4i", 0.254, 0, 0.7888], ["Ba", "8j", 0.2328, 0.1623, 0.2115], ["Rh", "2a", 0, 0, 0], ["P", "4g", 0, 0.3334, 0], ["Br", "2d", 0, 0.5, 0.5], ["Br", "4h", 0, 0.1684, 0.5]], "relaxed_in": "r²SCAN+rVV10", "starting_structure": "a calculated one from the Alexandria database"}, "values": {"refractive_index_at_long_wavelengths": 2.58, "electronic_permittivity": 6.67, "refractive_index_at_589_nm": 3.49, "refractive_index_at_589_nm_by_polarisation": {"nearly perpendicular to the ab plane": 3.28, "at 4° from a": 3.56, "along b": 3.62}, "birefringence_at_long_wavelengths": 0.104, "birefringence_at_589_nm": 0.343, "abbe_number": null, "onset_of_direct_absorption_at_1_per_μm_eV": 2.05, "onset_above_band_gap_eV": 0.06, "onset_of_direct_absorption_at_10_per_μm_eV": 2.3, "direct_absorption_at_589_nm_per_μm": 3.4, "efficiency_of_an_ideal_solar_cell_0.5_μm_thick_by_direct_absorption_percent": 21.1}, "ground_state": {"method": "r²SCAN+rVV10", "program": "dft", "energy_above_hull_meV_per_atom": 0, "magnetic_order": "none"}, "notes_on_the_results": {"notes": ["Every transition is moved up by 0.22 eV, which makes the least direct gap 2.01 eV, as in HSE06. The band gap in HSE06 is 1.99 eV, and without phonons nothing is absorbed between the two.", "The transition across r²SCAN+rVV10's least direct gap, at the zone-boundary point k = (0, 1, 0.5), is weak: its Kane energy 2|p|²/m is 0.05 eV, as a mean over polarisations. The first transition at that point whose mean Kane energy is 1 eV or more lies 0.52 eV higher.", "The polarisations' onsets lie close together: their spread, from where one reaches 1 per μm to where all do, is 0.07 eV.", "Up to 9 eV, the mean ε₂, smoothed by 0.1 eV, has peaks of 11 at 2.6 eV, 5.1 at 5.0 eV and 5.3 at 6.5 eV.", "Light of 589 nm lies above the direct gap, so the index there is the real part of a complex one, which we haven't tested and which can change fast with the wavelength. The mean index rises by 0.5415 from 656 to 486 nm, for an Abbe number of 4.6, which doesn't count, since the crystal absorbs at or near those wavelengths.", "Sunlight (AM1.5G) offers 14.9 mA/cm² above the band gap of 1.99 eV, of which a film 500 nm thick on a mirror, with no reflection at its front, absorbs 13.6. With only the radiative loss of a perfect absorber with that gap, a film's efficiency would be 21.1%."]}, "run_times": {"this_property": ["HSE06 single point with band energies (12 atoms, 3×3×3 k-mesh, bands at 9 k-points): 42 s on 16 vCPUs (Intel Xeon).", "r²SCAN+rVV10 single point with independent-particle optics (12 atoms, 36 k-points, 163 bands, k·p interpolation between the k-points): 1.9 min on 4 vCPUs (Intel Xeon).", "r²SCAN+rVV10 single point with independent-particle optics (12 atoms, 36 k-points, 1 k-point for the optics, 60 empty bands): 60 s on 4 vCPUs (Intel Xeon).", "Together these used 23 vCPU-minutes."]}}